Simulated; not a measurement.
{"formula": "La3Pd2Cu", "space_group": "P4/mmm", "property": "optical response and colour of a metal", "method": {"name": "r²SCAN", "program": "dft", "known_error": "In our tests on 21 metals, its reflectance near 633 nm missed the measured one by 4 percentage points in the median, but by 19 to 28 in copper, TiN and AuAl₂, and in an earlier test by 38 in VN."}, "notes": ["The spectrum is that of independent particles, without local fields or spin–orbit coupling. The free electrons' damping isn't calculated, but taken as 0.1 eV. The transitions between bands are smeared by 0.1 eV, and their lifetimes, which would smooth peaks and dips, are left out.", "A reflectance is a flat surface's at normal incidence, and the colour is that of its mirror reflection in daylight. They and ε are means over polarisations. The film is free-standing and has that mean ε, and the sunlight is AM1.5G. The sphere is far smaller than the wavelength, and a value for a range is a mean over photon energy.", "r²SCAN misplaces the f levels of La, so the transitions from or to them are unreliable.", "The lowest plasmon is taken as the first energy at which ε₁ rises through zero with an ε₂ under 2, or under 5 if that zero is sharp. The strongest peak of energy loss can lie far higher. Over 8 eV ε₁ often grazes zero, so the plasmon can be many eV wide, and another zero could have counted. Its energy hasn't been tested against measurement."], "caution": "The crystal's structure or ground state is in some doubt; see the notes after the results.", "structure": {"cell": {"a": 3.672, "c": 10.924}, "sites": [["La", "1a", 0, 0, 0], ["La", "2g", 0, 0, 0.3352], ["Pd", "2h", 0.5, 0.5, 0.1677], ["Cu", "1d", 0.5, 0.5, 0.5]], "relaxed_in": "r²SCAN", "starting_structure": "a calculated one from the Alexandria database"}, "values": {"unscreened_plasma_energy_of_free_electrons_eV": 4.29, "least_unscreened_plasma_energy_over_polarisations_eV": 3.77, "polarisation_of_plasmon_and_onset": "across c", "lowest_plasmon_eV": 10.72, "interband_onset_eV": null, "reflectance_percent": {"450 nm": 48, "550 nm": 48, "633 nm": 47, "650 nm": 46}, "permittivity_at_633_nm": {"ε1": 3.5, "ε2": 16}, "interband_ε2": {"0.5 eV": 78, "0.75 eV": 23, "1 eV": 11, "1.25 eV": 7.3, "1.5 eV": 9.0, "2 eV": 16, "3 eV": 9.2, "5 eV": 9.3}, "colour_CIELAB": {"L*": 76, "a*": -4, "b*": 0, "C*": 4}, "sunlight_absorbed_by_an_opaque_piece_percent": 44, "daylight_through_a_10_nm_film_percent": 27, "width_of_hyperbolic_range_eV": 0.0, "absorption_of_a_small_sphere_in_water_um2_per_um3": {"400 to 700 nm": 19, "700 to 1350 nm": 10}, "mean_interband_ε2_from_800_to_2500_nm": 19}, "ground_state": {"method": "r²SCAN", "program": "dft", "energy_above_hull_meV_per_atom": 72, "magnetic_order": "none"}, "notes_on_the_results": {"notes": ["The free electrons' plasma energy is 4.29 eV (4.5 across c and 3.8 along c). The plasmon is given for light polarised across c, where the crystal conducts best. That polarisation's ε₁ first rises through zero at 1.45 eV, but with an ε₂ of 8.7 that is too damped to count as a plasmon. The lowest zero that is sharp, or has little loss, is the plasmon at 10.72 eV.", "Up to 8 eV, the mean ε₂ of the transitions between bands has local peaks of 18 at 2.4 eV, 11 at 4.6 eV and 8.1 at 6.0 eV. For light polarised across c, the ε₂ of the transitions between bands is already over 1 at 0.3 eV, the lowest energy that is looked at, so no onset is given. A clear window, in which it stays under 1 just above the plasmon, is looked for only where the plasmon lies under 5 eV.", "At 633 nm, depending on the polarisation, it reflects 48% across c and 45% along c, a contrast of 2 points by the unrounded values.", "Between 0.5 and 5 eV, a small sphere of it in water absorbs with its most prominent peak at 1.37 eV, where its cross-section for each volume is 18 μm² per μm³ and ε is −3.3 + 8.1i for the polarisation that absorbs most. By 5 eV that cross-section has risen further, to 56. The sphere's plasmon needs ε₁ near −3.5 and a small ε₂.", "From 3.31 eV to 3.44 eV, ε₁ is negative for one polarisation and positive for another, and that is the widest of several such stretches. But to count as hyperbolic it has to be larger in size than ε₂ in both, and no such range is 0.05 eV wide. Within that stretch it comes nearest at 3.40 eV, where ε is −0.10 + 8.6i across c and 0.35 + 8.5i along c.", "The remaining notes are on the crystal's structure and ground state.", "Another structure of this formula, one built by analogy with a form of Dy₃NiPd₂, in space group P2_1/m, lies 62 meV per atom below the crystal."]}, "run_times": {"this_property": ["r²SCAN single point with independent-particle optics (6 atoms, 392 k-points, 135 bands, k·p interpolation between the k-points): 2.4 min on 4 vCPUs (Intel Xeon)."]}}